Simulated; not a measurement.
{"material": "amorphous Zn₅₂Si₃₀W₁₈ oxide", "nominal_atomic_percent": {"O": 62.41, "Si": 11.28, "W": 6.77, "Zn": 19.55}, "how_its_cells_were_made": "The learned potential PET-MAD-S 1.6 cooled 6 melts of about 100 atoms (starting temperature 3100 to 4300 K) at 69 to 94 K/ps, with its pressure corrected to DFT's, to 45% of their starting temperature, and then to 300 K in a few ps. VASP, in r²SCAN+rVV10 without spin, then relaxed each glass's atoms and volume at 0 K. Springs kept the hot anions from pairing. So fast a quench leaves more disorder than a real glass has, and the composition may really crystallise or unmix.", "cells": 6, "density": {"method": "The volume that VASP's r²SCAN+rVV10 gave after the learned potential's quench.", "known_error": "It was 4% from the measured density (root mean square) in 45 oxide glasses and dense films.", "g_per_cm3": 4.76}, "thermal_conductivity": {"method": "Calculated by the harmonic theory of Allen and Feldman, in r²SCAN+rVV10 without spin, by our plane-wave PAW DFT code. That relaxed each cell's atoms again at its volume, to 0.003 eV/Å, and found its force constants by perturbation theory, at 500 eV and Γ. They were interpolated to 4×4×4 wavevectors, with the long-ranged forces of the Born charges. A mode's diffusivity sums its couplings to the others by the heat flux, and we gave that sum's delta function a Gaussian's standard deviation of 1.1 meV, which is four spacings of the lower half of the modes. The modes have Bose–Einstein statistics, and the structure is frozen at every temperature. Anharmonicity, the long free paths of sound waves, any electrons' heat and a film's interfaces are left out.", "known_error": "It usually reads low, and it failed its check on films. For about 55 bulk oxide glasses at room temperature, it gave a median 0.8 of the measured value, and 0.65 to 1.1 for eight in ten. About a quarter of those were measured as diffusivities, which we multiplied by our own heat capacities. For 19 oxide and nitride films the median was 0.8 too, but that range was 0.5 to 1.6, and it predicted the changes between one laboratory's films no better than assuming none. In–Zn and In–Ga–Zn oxides read 0.45 to 0.75, and no oxide of Hf or Zr could be checked. Other temperatures are nearly unchecked, and the cold values can be much lower still, as Si₃N₄'s was at 100 K.", "numerical_tests": "In tests on three to fourteen oxide cells each, other k-points, a higher cutoff or HSE06 moved the value at 300 K by under 2%. Twice the atoms moved Al₂O₃'s by 2%, and SiO₂'s by −1 ± 8%. VASP's force constants, with our own sum, agreed within 3% in two cells.", "cautions": ["Some of these results are doubtful; see the notes after them."], "at_300_k_w_per_m_k": 0.574, "its_standard_error_over_the_cells": 0.007, "by_cell_at_300_k_w_per_m_k": {"1": 0.57, "2": 0.542, "3": 0.575, "4": 0.596, "5": 0.583, "6": 0.578}, "thermal_diffusivity_at_300_k_mm2_per_s": 0.263, "by_temperature_w_per_m_k": {"100 K": 0.351, "150 K": 0.445, "200 K": 0.503, "250 K": 0.544, "300 K": 0.574, "400 K": 0.615, "500 K": 0.64, "600 K": 0.656}, "notes_on_the_results": {"cautions": ["In cell 5, some interpolated modes away from Γ are imaginary, and are left out."]}}, "minimum_thermal_conductivity": {"method": "Cahill and Pohl's formula, for comparison, with the speeds of sound from Voigt's averages of VASP's r²SCAN+rVV10 elastic constants. For those a learned potential proposed how the ions follow a strain.", "known_error": "For about 75 oxides and nitrides, the value at 300 K was a median 1.0 times the measured one, and 0.7 to 1.6 for eight in ten. Such cells' Young's moduli average about a fifth under the measured ones, so the speeds are probably a tenth low.", "longitudinal_and_transverse_speeds_km_per_s": [4.3, 2.25], "at_300_k_w_per_m_k": 0.8, "at_high_temperature_w_per_m_k": 0.87}, "thermodynamics": {"method": "Our harmonic sums over the same r²SCAN+rVV10 modes of our DFT code, at constant volume.", "known_error": "They weren't checked against measurements. They leave out anharmonicity, expansion, the glass transition and the configurational entropy.", "heat_capacity_j_per_g_k": {"100 K": 0.209, "150 K": 0.298, "200 K": 0.365, "250 K": 0.417, "300 K": 0.459, "400 K": 0.517, "500 K": 0.554, "600 K": 0.578}, "vibrational_entropy_at_300_k_j_per_k_and_mole_of_atoms": 20.1, "zero_point_energy_mev_per_atom": 78.2}, "vibrations": {"method": "Our sums over the same harmonic r²SCAN+rVV10 modes and Allen–Feldman diffusivities of our DFT code, with the cells pooled. A participation ratio is 1 where all atoms share a mode's energy equally.", "known_error": "They weren't checked against measurements. In four cells of various glasses, VASP's wavenumbers agreed within about 5 cm⁻¹ (root mean square). So small a cell describes the lowest band poorly, and overstates a localised mode's participation ratio.", "columns": ["per cent of the modes", "their mean diffusivity in mm²/s", "per cent of the conductivity at 300 K", "their mean participation ratio at Γ", "per cent of the infrared intensity at Γ, by the Born charges of every cell"], "by_wavenumber_per_cm": {"0 to 100": [11.8, 0.465, 29.3, 0.25, 0.7], "100 to 200": [18.4, 0.339, 32.2, 0.36, 3.6], "200 to 300": [14.3, 0.249, 17.0, 0.38, 6.6], "300 to 400": [12.6, 0.183, 9.9, 0.33, 7.1], "400 to 500": [10.3, 0.122, 4.7, 0.24, 7.1], "500 to 600": [7.5, 0.098, 2.3, 0.15, 9.2], "600 to 700": [4.1, 0.095, 1.0, 0.11, 8.2], "700 to 800": [3.5, 0.085, 0.6, 0.09, 9.7], "800 to 900": [5.5, 0.116, 1.0, 0.1, 19.1], "900 to 1000": [6.7, 0.182, 1.5, 0.15, 16.4], "1000 to 1100": [4.2, 0.125, 0.5, 0.09, 8.7], "1100 to 1200": [1.0, 0.088, 0.1, 0.03, 3.5], "1200 to 1300": [0.1, 0.004, 0.0, 0.02, 0.1]}}, "dielectric_response": {"method": "Perturbation theory in r²SCAN+rVV10 by our DFT code, on a shifted 2×2×2 mesh, with the ions' part from the harmonic modes at Γ. One soft mode can dominate that part in a cell, so these are medians over every cell.", "known_error": "These weren't themselves checked against measurements. In 356 oxide cells both constants were a median 2% above those of a method in VASP, whose static constant erred by about 25% against measured oxides. That one was 1.6 to 1.8 times too high for five of nine films with much La or Zr, and only 0.4 to 0.6 of the four highest measured constants, those of Nb₂O₅, SrTa₂O₆, LaLuO₃ and a bismuth borate.", "electronic_dielectric_constant": 3.2, "static_dielectric_constant": 8.94, "mean_born_charges_e": {"O": -1.85, "Si": 3.35, "W": 5.19, "Zn": 2.18}}, "run_times": ["r²SCAN+rVV10 relaxation, perturbation theory with a field and Allen–Feldman sums in our DFT code, 6 runs (99 to 101 atoms): 516 to 674 s each on 16 vCPUs (AMD EPYC)."]}